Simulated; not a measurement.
{"formula": "CaIrSiN", "space_group": "P4/nmm", "property": "relaxed structure and formation energy", "method": {"name": "r²SCAN", "program": "dft", "known_error": "On compounds other than oxides and halides in our tests, it missed measured formation enthalpies by 0.06 eV per atom and volumes by 1.6% on average. Its competing phases and elements may have used one too. Put on one zero, their energies agreed within 0.13 meV per atom in nine of ten, but about one magnetic run in fifty ended in another state."}, "notes": ["A learned potential took the relaxation's first steps, and DFT finished it. No distortion of lower symmetry was looked for, except any that an order of spins or orbitals brings, so the crystal may be unstable against one.", "The values with spin–orbit coupling rest on a further run, with no atom moved. All the others leave it out.", "The hull is built from a list of measured and predicted phases of these elements, in the same method. Most of those were relaxed by a learned potential and then loosely by DFT, which in a few left the potential's cell as it was.", "In our tests the cohesive energies of 22 transition metals missed by 0.4 eV per atom on average, and a compound carries its elements' errors in proportion.", "The states at the Fermi level are averaged over about 0.1 eV.", "The formation energy is relative to fcc Ca, fcc Ir, diamond Si and N₂ molecules.", "Our list of phases has no other structure of this formula, so none was compared."], "values": {"formation_energy_eV_per_atom": -1.168, "energy_above_hull_meV_per_atom": 0, "cohesive_energy_eV_per_atom": 5.83, "band_gap_eV": 0.0, "states_at_fermi_level_per_eV_per_atom": 0.14, "unenhanced_sommerfeld_coefficient_mJ_per_K2_per_mol_of_atoms": 0.32, "density_g_per_cm3": 7.18, "volume_Å3_per_atom": 15.86, "magnetic_order": "none", "formation_energy_with_spin_orbit_eV_per_atom": -1.159, "band_gap_with_spin_orbit_eV": 0.0, "states_at_fermi_level_with_spin_orbit_per_eV_per_atom": 0.16, "dimensions_of_bonding": 3, "is_polar": false, "nearest_neighbours_Å": {"Si–N": 1.67, "Ca–N": 2.31, "Ir–Si": 2.36}, "neighbours": {"Ca": "5 N (1 at 2.31 and 4 at 2.77 Å) [CaN₅ square pyramid]", "Ir": "4 Si at 2.36 Å and 4 Ir at 2.77 Å", "Si": "1 N at 1.67 Å and 4 Ir at 2.36 Å", "N": "1 Si at 1.67 Å and 5 Ca (1 at 2.31 and 4 at 2.77 Å) [NSiCa₅ octahedron, uneven bonds]"}, "shortest_distances_of_other_pairs_Å": {"Ca–Si": 3.23, "Ca–Ir": 3.56, "Ca–Ca": 3.62, "Si–Si": 3.82}, "lowest_mixture_of_other_formulas": [{"formula": "CaSiN2", "space_group": "P2_12_12_1", "share_of_atoms": 0.5, "formation_energy_eV_per_atom": -1.449, "structure_is_from": "our own calculations"}, {"formula": "CaIr2Si2", "space_group": "I4/mmm", "share_of_atoms": 0.312, "formation_energy_eV_per_atom": -1.022, "structure_is_by_analogy": true}, {"formula": "CaIr2", "space_group": "P6_3/mmc", "share_of_atoms": 0.188, "formation_energy_eV_per_atom": -0.545, "structure_is_by_analogy": true}], "energy_above_that_mixture_meV_per_atom": -22}, "structure": {"origin_choice": 2, "cell": {"a": 3.918, "c": 8.265}, "sites": [["Ca", "2c", 0.25, 0.25, 0.3591], ["Ir", "2a", 0.75, 0.25, 0], ["Si", "2c", 0.25, 0.25, 0.8412], ["N", "2c", 0.25, 0.25, 0.6386]], "relaxed_in": "r²SCAN", "before_relaxation": {"source": "a guess, made by putting other elements into another crystal's structure, and relaxing or resizing it with learned potentials", "space_group": "P4/nmm", "origin_choice": 2, "cell": {"a": 3.918, "c": 8.267}, "sites": [["Ca", "2c", 0.25, 0.25, 0.3587], ["Ir", "2a", 0.75, 0.25, 0], ["Si", "2c", 0.25, 0.25, 0.8402], ["N", "2c", 0.25, 0.25, 0.6386]]}}, "notes_on_the_results": {"notes": ["Through its 5 N, Ca shares edges with 8 Ca, and corners with 4 Ca (Ca–N–Ca 179°). That count leaves out Ir and Si.", "The strongest bonds, judged by their lengths, form a three-dimensional network, which would be layers without the Ca–N bonds of 2.77 Å or more.", "The CaSiN₂ in the mixture lies 14 meV per atom below a measured form, which is in space group Pbca (COD 4311197).", "The relaxed crystal is itself among the listed phases, one built by analogy with a form of CeIrSiN.", "No moments survive from a start with parallel spins.", "Its electrons could fill whole bands, but these overlap the next by at least 1.32 eV."]}, "run_times": {"relaxation_and_ground_state": ["The learned potential PET-MAD, first guess at the structure, which DFT may not use (8 atoms): 12 s on 4 vCPUs (AMD EPYC).", "r²SCAN single point, 4 runs (8 atoms): from 7 s (64 k-points, spin-polarised) to 10 s (294 k-points, spin-polarised, light settings) on 4 vCPUs (AMD EPYC), summing to 33 s.", "r²SCAN relaxation (8 atoms, 294 k-points, 4 steps): 12 s on 4 vCPUs (AMD EPYC).", "r²SCAN relaxation (8 atoms, 648 k-points, 4 steps): 9 s on 16 vCPUs (AMD EPYC).", "r²SCAN single point with band energies (8 atoms, 384 k-points, bands at 164 k-points): 15 s on 4 vCPUs (AMD EPYC).", "r²SCAN single point with density of states (8 atoms, 144 k-points, 1,152-point k-mesh for the density of states): 14 s on 4 vCPUs (AMD EPYC).", "r²SCAN+SOC single point with density of states (8 atoms, 144 k-points, 1,152-point k-mesh for the density of states): 14 s on 16 vCPUs (AMD EPYC).", "Together these used 12 vCPU-minutes."]}}